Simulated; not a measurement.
{"formula": "ZrPt3", "space_group": "Pm-3m", "property": "Bader charges", "method": {"name": "r²SCAN, with Bader's analysis of the density", "program": "our DFT code", "known_error": "In our tests on over 100 crystals, our DFT code's and VASP's mean charges of an element differed by 0.01 e in the median, and by about 0.3 e at most, in perchlorates, where our DFT code's match a calculation with all the electrons."}, "notes": ["A Bader charge is not an oxidation state: in a salt it's usually smaller, and in an alloy it also counts how the atoms share the space.", "Our own script averages the atoms' charges, and gives any maximum of the density on a bond between two like atoms of a non-metal or metalloid to those atoms.", "Electrons between the atoms, as in an electride, count as an atom's unless the density has a maximum there.", "The values leave out spin–orbit coupling.", "The remaining notes are on the crystal's structure and ground state.", "A real form can lie above another if it is made at high pressure or temperature. DFT can also misrank two forms, as r²SCAN puts rutile above anatase, and hcp Co above bcc."], "caution": "The crystal's structure or ground state is in some doubt; see the notes after the results.", "values": {"mean_charges_e": {"Zr": 1.97, "Pt": -0.66}, "mean_basin_volumes_Å3": {"Zr": 11.5, "Pt": 17.9}}, "structure": {"cell": {"a": 4.022}, "sites": [["Zr", "1a", 0, 0, 0], ["Pt", "3c", 0, 0.5, 0.5]], "relaxed_in": "r²SCAN", "starting_structure": "a measured one from the Crystallography Open Database"}, "ground_state": {"method": "r²SCAN", "program": "our DFT code", "energy_above_hull_meV_per_atom": 14, "magnetic_order": "none"}, "notes_on_the_results": {"notes": ["The remaining notes are on the crystal's structure and ground state.", "The crystal lies 14 meV per atom above another structure of this formula, one from the Materials Project in space group P6_3/mmc."]}, "run_times": {"this_property": ["Our DFT code, r²SCAN single point with Bader charges (4 atoms, 3,456 k-points): 9 s on 4 vCPUs (AMD EPYC)."]}}